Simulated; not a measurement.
{"formula": "CuPdSbS3", "space_group": "P2_12_12_1", "property": "refractive index and optical absorption", "method": {"name": "r²SCAN by independent particles, moved to HSE06's gap, without excitons, local fields, phonons or spin–orbit coupling", "program": "dft", "known_error": "In our tests on 54 crystals with direct gaps over 1.2 eV, it missed the refractive index measured below the gap by 3% on average, while Abbe numbers were about a quarter too high, and absorption near the edge was often only half the measured."}, "notes": ["If p, d or f levels of Sb form a band edge, spin–orbit coupling mixes them, which can brighten a weak or forbidden transition, though not one that parity forbids.", "The onsets share the error of HSE06's gap. In our tests on nine compounds of Pd, Pt or Ir without moments, none an oxide, fluoride or chloride, HSE06 missed the measured gap by 0.3 eV on average, either way.", "Coordinates of k are in the reciprocal axes of the conventional cell.", "The remaining notes are on the crystal's structure and ground state.", "r²SCAN puts Cu's and Ag's filled d levels too high, so such a compound's gap is typically 0.6 to 1.1 eV too narrow, and can close."], "structure": {"cell": {"a": 5.013, "b": 7.557, "c": 12.714}, "sites": [["Cu", "4a", 0.0266, 0.1184, 0.4361], ["Pd", "4a", 0.0059, 0.6303, 0.7508], ["Sb", "4a", 0.0417, 0.1241, 0.1278], ["S", "4a", 0.2203, 0.1284, 0.9134], ["S", "4a", 0.2284, 0.6295, 0.9161], ["S", "4a", 0.2491, 0.379, 0.7054]], "relaxed_in": "r²SCAN", "starting_structure": "a calculated one from the Open Quantum Materials Database"}, "values": {"refractive_index_at_long_wavelengths": 3.68, "electronic_permittivity": 13.6, "refractive_index_at_589_nm": 4.4, "refractive_index_at_589_nm_by_polarisation": {"along a": 3.56, "along b": 4.88, "along c": 4.65}, "birefringence_at_long_wavelengths": 0.488, "birefringence_at_589_nm": 1.317, "abbe_number": null, "onset_of_direct_absorption_at_1_per_μm_eV": 1.54, "onset_above_band_gap_eV": 0.2, "onset_of_direct_absorption_at_10_per_μm_eV": 1.66, "direct_absorption_at_589_nm_per_μm": 31, "efficiency_of_an_ideal_solar_cell_0.5_μm_thick_by_direct_absorption_percent": 28.3}, "ground_state": {"method": "r²SCAN", "program": "dft", "energy_above_hull_meV_per_atom": 0, "magnetic_order": "none"}, "notes_on_the_results": {"notes": ["Every transition is moved up by 0.64 eV, which makes the least direct gap 1.35 eV, as in HSE06. That is also its band gap, to within 0.02 eV.", "The transition across r²SCAN's least direct gap, at a point near k = (0.33, 0, 0), is weak: its Kane energy 2|p|²/m is 0.09 eV, as a mean over polarisations (0.26 along a, 0.00 along b and 0.00 along c). The first transition at that point whose mean Kane energy is 1 eV or more lies 1.51 eV higher.", "The polarisations' onsets lie close together: their spread, from where one reaches 1 per μm to where all do, is 0.03 eV.", "Up to 8 eV, the mean ε₂, smoothed by 0.1 eV, has a peak of 17 at 2.2 eV.", "Light of 589 nm lies above the direct gap, so the index there is the real part of a complex one, which we haven't tested and which can change fast with the wavelength. The mean index doesn't rise from 656 nm to 486, where it is 4.68 and 3.47, so it has no Abbe number.", "Sunlight (AM1.5G) offers 34.9 mA/cm² above the band gap of 1.34 eV, of which a film 500 nm thick on a mirror, with no reflection at its front, absorbs 29.5. With only the radiative loss of a perfect absorber with that gap, a film's efficiency would be 28.3%."]}, "run_times": {"this_property": ["HSE06 single point with band energies (24 atoms, 54 k-points, bands at 8 k-points): 70 s on 32 vCPUs (AMD EPYC).", "r²SCAN single point with independent-particle optics (24 atoms, 72 k-points, 253 bands, k·p interpolation between the k-points): 3.8 min on 4 vCPUs (Intel Xeon).", "r²SCAN single point with independent-particle optics (24 atoms, 72 k-points, 1 k-point for the optics, 54 empty bands): 2.2 min on 4 vCPUs (Intel Xeon).", "Together these used 61 vCPU-minutes."]}}